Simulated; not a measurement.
{"formula": "Mg5ZrAg6", "space_group": "Immm", "property": "plasma frequency and Fermi velocity", "method": {"name": "r²SCAN", "program": "The DFT code and BoltzTraP2 26.3.1", "known_error": "In our tests on 28 metals, its plasma frequencies missed the measured ones by 13% in the median and were mostly too high, most of all in the magnets Fe and FeSn, at 1.7 and 2.6 times the measured."}, "notes": ["BoltzTraP2 interpolated the bands from 2800 irreducible k-points. The sums over the Fermi surface are at 300 K, without spin–orbit coupling. The plasma frequency is Drude's, unscreened. All electrons are taken to have one mean free path λ, which isn't calculated. Correlations that make electrons heavier are left out."], "structure": {"cell": {"a": 4.711, "b": 6.697, "c": 14.1}, "sites": [["Mg", "2a", 0, 0, 0], ["Mg", "4i", 0, 0, 0.3346], ["Mg", "4j", 0.5, 0, 0.1669], ["Zr", "2d", 0.5, 0, 0.5], ["Ag", "4h", 0, 0.2508, 0.5], ["Ag", "8l", 0, 0.2456, 0.1671]], "relaxed_in": "r²SCAN", "starting_structure": "a calculated one from the Alexandria database"}, "values": {"plasma_frequency_eV": 3.91, "rms_fermi_velocity_1e5_m_per_s": 5.07, "resistivity_times_mean_free_path_1e-16_ohm_m2": 17.8, "lowest_plasma_frequency_eV": 2.97, "highest_plasma_frequency_eV": 4.59, "resistivity_times_mean_free_path_along_best_axis_1e-16_ohm_m2": 14.0, "resistivity_times_mean_free_path_along_worst_axis_1e-16_ohm_m2": 26.5}, "ground_state": {"method": "r²SCAN", "program": "dft", "energy_above_hull_meV_per_atom": 59, "magnetic_order": "none"}, "notes_on_the_results": {"notes": ["The plasma frequency is 4.59 eV along b, 4.00 along a and 2.97 along c, with a root mean square of 3.91. On their own k-mesh, these sums have 0.42 states per eV and atom at the Fermi level.", "The resistivity times λ is 14.0 × 10⁻¹⁶ Ω m² along b, 16.8 along a and 26.5 along c, with a harmonic mean of 17.8."]}, "run_times": {"this_property": ["r²SCAN single point with band energies, 12 runs (12 atoms, 192 k-points): from 11 s (bands at 159 k-points) to 36 s (bands at 933 k-points) on 16 vCPUs, summing to 4.6 min.", "BoltzTraP2, band interpolation and Boltzmann transport, 5 runs (12 atoms, 8 bands): from 5 s (65 irreducible k-points) to 49 s (2,800 irreducible k-points) on 4 vCPUs (AMD EPYC), summing to 80 s.", "Together these used 79 vCPU-minutes."]}}